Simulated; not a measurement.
{"formula": "Hf4Ru5In", "space_group": "P4/mmm", "property": "optical response and colour of a metal", "method": {"name": "r²SCAN", "program": "dft", "known_error": "In our tests on 21 metals, its reflectance near 633 nm missed the measured one by 4 percentage points in the median, but by 19 to 28 in copper, TiN and AuAl₂, and in an earlier test by 38 in VN."}, "notes": ["The spectrum is that of independent particles, without local fields or spin–orbit coupling. The free electrons' damping isn't calculated, but taken as 0.1 eV. The transitions between bands are smeared by 0.1 eV, and their lifetimes, which would smooth peaks and dips, are left out.", "A reflectance is a flat surface's at normal incidence, and the colour is that of its mirror reflection in daylight. They and ε are means over polarisations. The film is free-standing and has that mean ε, and the sunlight is AM1.5G. The sphere is far smaller than the wavelength, and a value for a range is a mean over photon energy. The dip is the lowest clear local minimum from 390 to 750 nm, and its place is only rough.", "The lowest plasmon is taken as the first energy at which ε₁ rises through zero with an ε₂ under 2, or under 5 if that zero is sharp. The strongest peak of energy loss can lie far higher. Over 8 eV ε₁ often grazes zero, so the plasmon can be many eV wide, and another zero could have counted. Its energy hasn't been tested against measurement."], "structure": {"cell": {"a": 3.234, "c": 16.04}, "sites": [["Hf", "2g", 0, 0, 0.1014], ["Hf", "2g", 0, 0, 0.3043], ["Ru", "1c", 0.5, 0.5, 0], ["Ru", "2h", 0.5, 0.5, 0.1991], ["Ru", "2h", 0.5, 0.5, 0.3971], ["In", "1b", 0, 0, 0.5]], "relaxed_in": "r²SCAN", "starting_structure": "a calculated one from the Open Quantum Materials Database"}, "values": {"unscreened_plasma_energy_of_free_electrons_eV": 3.93, "least_unscreened_plasma_energy_over_polarisations_eV": 3.16, "polarisation_of_plasmon_and_onset": "across c", "lowest_plasmon_eV": 12.92, "interband_onset_eV": null, "reflectance_percent": {"450 nm": 48, "550 nm": 48, "633 nm": 50, "650 nm": 50}, "permittivity_at_633_nm": {"ε1": 8.7, "ε2": 21}, "dip_in_reflectance": {"wavelength_nm": 500, "reflectance_percent": 46}, "interband_ε2": {"0.5 eV": 21, "0.75 eV": 12, "1 eV": 14, "1.25 eV": 19, "1.5 eV": 21, "2 eV": 20, "3 eV": 20, "5 eV": 12}, "colour_CIELAB": {"L*": 75, "a*": 2, "b*": 0, "C*": 2}, "sunlight_absorbed_by_an_opaque_piece_percent": 49, "daylight_through_a_10_nm_film_percent": 23, "width_of_hyperbolic_range_eV": 0.0, "absorption_of_a_small_sphere_in_water_um2_per_um3": {"400 to 700 nm": 9.5, "700 to 1350 nm": 4.0}, "mean_interband_ε2_from_800_to_2500_nm": 16}, "ground_state": {"method": "r²SCAN", "program": "dft", "energy_above_hull_meV_per_atom": 12, "magnetic_order": "none"}, "notes_on_the_results": {"notes": ["The free electrons' plasma energy is 3.93 eV (4.3 across c and 3.2 along c). The plasmon is given for light polarised across c, where the crystal conducts best. That polarisation's ε₁ first rises through zero at 0.86 eV, but with an ε₂ of 11 that is too damped to count as a plasmon. The lowest zero that is sharp, or has little loss, is the plasmon at 12.92 eV.", "Up to 8 eV, the mean ε₂ of the transitions between bands has a local peak of 24 at 1.7 eV. For light polarised across c, the ε₂ of the transitions between bands is already over 1 at 0.3 eV, the lowest energy that is looked at, so no onset is given. A clear window, in which it stays under 1 just above the plasmon, is looked for only where the plasmon lies under 5 eV.", "Between 0.5 and 5 eV, a small sphere of it in water absorbs with its most prominent peak at 0.83 eV, where its cross-section for each volume is 6.5 μm² per μm³ and ε is −2.7 + 11i for the polarisation that absorbs most. By 5 eV that cross-section has risen further, to 43. The sphere's plasmon needs ε₁ near −3.5 and a small ε₂.", "From 0.64 eV to 0.85 eV, ε₁ is negative for one polarisation and positive for another, and that is the widest of several such stretches. But to count as hyperbolic it has to be larger in size than ε₂ in both, and no such range is 0.05 eV wide. Within that stretch it comes nearest at 0.80 eV, where ε is −5.8 + 11i across c and 11 + 24i along c."]}, "run_times": {"this_property": ["r²SCAN single point with independent-particle optics (10 atoms, 507 k-points, 195 bands, k·p interpolation between the k-points): 2.6 min on 4 vCPUs (AMD EPYC)."]}}